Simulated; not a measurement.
{"material": "amorphous Al₆₁La₂₅Zr₁₄ oxide", "nominal_atomic_percent": {"Al": 23.74, "La": 9.73, "O": 61.09, "Zr": 5.45}, "how_its_cells_were_made": "The learned potential PET-MAD-S 1.6 cooled 6 melts of about 101 atoms (starting temperature 3300 to 3900 K) at 72 to 85 K/ps, with its pressure corrected to DFT's, to 45% of their starting temperature, and then to 300 K in a few ps. VASP, in r²SCAN+rVV10 without spin, then relaxed each glass's atoms and volume at 0 K. Springs kept the hot anions from pairing. So fast a quench leaves more disorder than a real glass has, and the composition may really crystallise or unmix.", "cell": "Number 1 of 6. One cell's values scatter about the glass's.", "atoms_in_the_cell": {"Al": 24, "La": 10, "O": 61, "Zr": 5}, "structure": {"method": "A learned potential's quench, last relaxed in r²SCAN+rVV10 by our DFT code.", "cubic_cell_side_angstrom": 10.897, "positions_angstrom": {"Al": [[9.08, 2.23, 3.69], [0.94, 10.37, 0.24], [2.41, 5.0, 0.03], [1.17, 8.92, 6.9], [9.7, 1.88, 6.22], [5.27, 6.08, 0.61], [0.55, 4.37, 6.92], [2.09, 7.96, 9.3], [5.68, 2.69, 0.68], [9.26, 5.51, 1.85], [6.52, 10.06, 1.69], [4.14, 9.13, 7.43], [5.98, 7.15, 5.79], [4.01, 2.57, 9.16], [6.97, 7.37, 2.86], [9.55, 8.65, 1.69], [5.21, 9.54, 4.38], [8.17, 1.92, 9.14], [0.47, 3.35, 2.09], [8.89, 6.55, 6.73], [8.46, 1.63, 1.02], [5.78, 10.82, 10.12], [3.02, 7.54, 4.64], [2.53, 10.74, 8.88]], "La": [[0.54, 2.43, 9.66], [3.29, 8.15, 1.41], [3.62, 4.61, 3.4], [2.94, 0.88, 2.22], [3.82, 5.49, 7.8], [10.85, 6.66, 4.14], [9.55, 9.91, 8.8], [6.87, 3.79, 6.58], [2.79, 2.08, 6.19], [10.42, 6.26, 9.87]], "O": [[7.59, 1.98, 2.78], [7.36, 2.72, 0.07], [7.92, 9.76, 6.51], [8.8, 3.09, 5.23], [4.98, 9.98, 6.06], [10.41, 4.63, 2.87], [2.67, 1.58, 8.62], [7.23, 0.34, 0.67], [3.21, 4.05, 9.69], [3.57, 5.51, 1.21], [8.3, 3.59, 8.58], [5.07, 9.9, 0.71], [2.43, 9.43, 10.18], [0.54, 8.17, 8.44], [6.41, 8.18, 4.41], [4.75, 1.65, 10.49], [6.63, 1.11, 8.9], [1.38, 1.2, 0.58], [1.02, 4.09, 0.57], [9.12, 4.76, 0.27], [7.31, 6.07, 6.07], [8.12, 6.1, 3.0], [5.57, 7.9, 7.36], [10.11, 7.0, 1.38], [5.4, 3.69, 4.69], [4.55, 10.36, 8.71], [1.76, 9.79, 1.75], [7.71, 8.74, 1.94], [10.03, 8.96, 3.35], [9.36, 1.36, 10.31], [4.7, 7.17, 10.18], [3.73, 8.91, 3.78], [0.72, 0.0, 9.3], [9.72, 0.87, 4.7], [10.22, 9.53, 0.31], [5.98, 10.64, 3.28], [2.22, 4.42, 6.23], [6.54, 1.42, 5.83], [5.44, 6.92, 2.16], [0.61, 4.66, 8.65], [9.95, 2.17, 2.08], [6.99, 9.5, 9.34], [9.49, 7.79, 5.69], [8.88, 1.17, 7.62], [6.17, 5.39, 8.52], [4.6, 3.08, 7.57], [5.64, 4.39, 0.26], [0.32, 2.58, 6.78], [10.21, 5.43, 6.33], [10.76, 10.04, 6.56], [1.88, 6.62, 10.37], [1.89, 2.94, 3.06], [4.33, 6.56, 5.39], [8.58, 7.05, 8.44], [1.58, 7.91, 5.55], [2.28, 6.57, 3.39], [4.85, 2.52, 2.19], [3.91, 1.21, 4.41], [3.09, 7.74, 7.91], [2.51, 10.07, 7.22], [7.08, 6.52, 10.87]], "Zr": [[6.5, 7.54, 9.19], [5.81, 1.87, 3.94], [6.52, 0.0, 7.18], [7.37, 4.64, 10.08], [9.43, 9.72, 5.14]]}}, "density": {"method": "The volume that VASP's r²SCAN+rVV10 gave after the learned potential's quench.", "known_error": "It was 4% from the measured density (root mean square) in 45 oxide glasses and dense films.", "g_per_cm3": 4.45}, "thermal_conductivity": {"method": "Calculated by the harmonic theory of Allen and Feldman, in r²SCAN+rVV10 without spin, by our plane-wave PAW DFT code. That relaxed the cell's atoms again at its volume, to 0.003 eV/Å, and found its force constants by perturbation theory, at 500 eV and Γ. They were interpolated to 4×4×4 wavevectors, with the long-ranged forces of the Born charges. A mode's diffusivity sums its couplings to the others by the heat flux, and we gave that sum's delta function a Gaussian's standard deviation of 1.3 meV, which is four spacings of the lower half of the modes. The modes have Bose–Einstein statistics, and the structure is frozen at every temperature. Anharmonicity, the long free paths of sound waves, any electrons' heat and a film's interfaces are left out.", "known_error": "It usually reads low, and it failed its check on films. For about 55 bulk oxide glasses at room temperature, it gave a median 0.8 of the measured value, and 0.65 to 1.1 for eight in ten. About a quarter of those were measured as diffusivities, which we multiplied by our own heat capacities. For 19 oxide and nitride films the median was 0.8 too, but that range was 0.5 to 1.6, and it predicted the changes between one laboratory's films no better than assuming none. In–Zn and In–Ga–Zn oxides read 0.45 to 0.75, and no oxide of Hf or Zr could be checked. Other temperatures are nearly unchecked, and the cold values can be much lower still, as Si₃N₄'s was at 100 K.", "at_300_k_w_per_m_k": 0.918, "along_x_y_and_z_at_300_k_w_per_m_k": [0.848, 0.897, 1.01], "by_temperature_w_per_m_k": {"100 K": 0.414, "150 K": 0.602, "200 K": 0.742, "250 K": 0.844, "300 K": 0.918, "400 K": 1.01, "500 K": 1.06, "600 K": 1.1}}, "dielectric_response": {"method": "Perturbation theory in r²SCAN+rVV10 by our DFT code, on a shifted 2×2×2 mesh, with the ions' part from the harmonic modes at Γ. One soft mode can dominate that part in a cell.", "known_error": "These weren't themselves checked against measurements. In 356 oxide cells both constants were a median 2% above those of a method in VASP, whose static constant erred by about 25% against measured oxides. That one was 1.6 to 1.8 times too high for five of nine films with much La or Zr, and only 0.4 to 0.6 of the four highest measured constants, those of Nb₂O₅, SrTa₂O₆, LaLuO₃ and a bismuth borate.", "electronic_dielectric_constant": 3.42, "static_dielectric_constant": 16.3, "mean_born_charges_e": {"Al": 2.75, "La": 4.03, "O": -2.12, "Zr": 4.65}}, "run_times": ["r²SCAN+rVV10 relaxation, perturbation theory with a field and Allen–Feldman sums in our DFT code (100 atoms): 489 s on 16 vCPUs (AMD EPYC)."]}